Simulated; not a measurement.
{"title": "A matched pair for the selective deposition of Ru: Ru(chd)(CO)₃, with no inhibitor, on oxidised Cu and on SiO₂", "precursor": "Ru(chd)(CO)₃ [tricarbonyl(1,3-cyclohexadiene)ruthenium]", "co-reactant": "H₂ [hydrogen]", "series": ["Selective deposition: Ru(chd)(CO)₃ [tricarbonyl(1,3-cyclohexadiene)ruthenium], with no inhibitor, on two surfaces. The first is each member in turn, and the second is amorphous SiO₂ with 4.1 OH per nm²", "Selective deposition: each precursor, with no inhibitor, on two surfaces. The first is Cu₂O(100) with 5.6 bridging OH per nm² (a model of copper's native oxide), and the second is amorphous SiO₂ with 4.1 OH per nm²"], "method": "Plane-wave PAW DFT, on periodic slabs. Learned potentials quenched any glass and proposed the poses and paths, and r²SCAN+rVV10 refined the lowest, so it gives the structures, bond lengths and charges. The other functionals' energies are single points on those structures, with hybrids only where the slab has a gap. A lower pose or path may exist, and only a few sorts of first reaction were searched.", "known_errors": "Such calculations failed our test of whether they predict a measured selectivity. A kinetic rule, which we fixed beforehand, turned their energies into a call of growth on one surface, on the other, or with no selectivity. It was right for 22 of 50 published cases (44%), where always saying “no selectivity” is right for 25. Of the 25 selective cases it got 6 and had 3 backwards, and it called 9 of the other 25 selective. Where all the functionals agreed it was right for 19 of 38. On 24 further cases it got 11, as does that same guess. This tests the slabs, the energies and that rule together, and says nothing of any one energy's accuracy. The simpler comparisons of rates that are given here weren't tested themselves, and neither they nor the methods' agreement should be read as a forecast of whether or where a film grows. Each surface is one small, ideal patch, which is taken to stay as it is. A rate is that of the most reactive site that was found, however scarce, so a face with few such sites can seem as reactive as one with many. Steps, grain boundaries, dirt, later reactions, the precursor's decomposition in the gas and the growth of nuclei are left out, so a ratio of first steps' rates isn't a film's selectivity. This method's transition states missed our check against measurements: r²SCAN+rVV10 put 18 of 19, mostly of small molecules on silicon and metals, lower against the gas than experiments do, and was off by 0.38 eV on average (76% of their mean size, or 3.7 decades in a rate at 250 °C), and rev-vdW-DF2 by 0.30 eV (59%). A second check judged r²SCAN+rVV10's mean errors by pass marks that we fixed beforehand. Its measurements are mostly of small molecules, and its desorptions mostly of weakly bound ones, near 200 K. The 55 free-energy barriers to desorption from metals were 22% off, mostly too high, which passes, but is no better than guessing one value for all (rev-vdW-DF2 was 30% off, mostly too low, and misses). Without Au and Ag r²SCAN+rVV10's error is 32%, which would miss. The 31 on bare oxides and graphite were 18% off, which passes (rev-vdW-DF2 was 29% off, and misses). The 20 prefactors of desorption were 1.5 decades off, mostly too high, which only just passes, but is no better than guessing one value for all. The 16 free-energy barriers to a first reaction on metals were 26% off, mostly too low, which misses (rev-vdW-DF2 was 26% off, mostly too low, and misses). The 14 free-energy barriers to a layer's decomposition on metals were 51% off, mostly too high, which misses, and is no better than guessing one value for all (rev-vdW-DF2 was 50% off, and misses). The worst was four times too high, in a perfect layer that left its fragments no free site, and 3 more layers gave no value. The 10 chances that a precursor reacts at a collision were 4.2 decades off, too high in 8, which misses, and is no better than guessing one value for all (rev-vdW-DF2 was 4.0 decades off, too high in 8, and misses). About half of those references are our estimates from the dose that saturates a face, whereas the calculation is for its best site. The 12 chances that H₂ or CH₄ reacts at a collision with a metal were 1.6 decades off, too high in 12, which passes (rev-vdW-DF2 was 1.0 decades off, too high in 10, and passes). The 43 full layers' densities were 27% off, which misses. On metals the outcome was right for 42 of 43 molecules that react on heating, and 18 of 27 that leave whole, which misses. Another 5 of its slowest cases hadn't ended. No rate was checked for a precursor of Mo, Ru or Hf, on a native oxide, or for any precursor on a layer. The SiO₂ slab isn't in its lowest form. The values here count from the slab as it was prepared, unless they say otherwise.", "definitions": "Energies are electronic ones, in eV, with no zero-point term. A binding energy, a top and a reaction energy count from the surface and the molecule apart, and are negative where they lie lower. A reaction's top is its highest saddle, or what stands in for one, and its products may lie higher still. Its barrier is that top above the whole molecule's bound state, as it's given. No barrier was searched between that state and the gas or a path's start, so the desorption barrier is taken as the binding's size. A reaction's values are those of the site where its path was followed, and its product may lie lower at another. A table of the fastest reaction's rates takes each method's own fastest at each temperature. A star marks what is bound to the surface, and ·H a molecule or ligand that has taken up a hydrogen.", "rates": {"about": "Rates are by transition-state theory, from each named method's energies on r²SCAN+rVV10's structures, with a value for each temperature. The spread is the range of the methods' logarithms. rev-vdW-DF2 and optB88-vdW are close kin, so their agreement shows little. Gases are ideal, with their translation, rigid rotation, symmetry number and spin. Calculated vibrations are r²SCAN+rVV10's harmonic ones, of the whole molecule and of the surface's light atoms that it engages. A small imaginary one counts as real, and any under 50 cm⁻¹ is raised to that. Estimated vibrations come from a rule of ours, which turns a gas's rigid motions into soft vibrations and is fitted to calculated ones, so their prefactors are only typical ones. On 919 calculated states, most of them outside that fit, it misses the free energy's thermal part by 12% on average (about 13-fold in a rate at 280 °C), and by far more with bulky ligands, so it's shifted to match a like calculated state where there is one. Where H₂ meets a precursor's fragment, the estimate for a top or an added product is instead the median of the like calculated ones, which misses those by 7% on average. Every site is taken to cover 0.2 nm², to match the calculated one, to ignore its neighbours and to trap each molecule that strikes it while it's empty. Desorption follows from that by detailed balance. “At once” marks a constant over kT/h, about 10¹³ s⁻¹, where this theory fails and no spread is given. A reaction's rate is how fast an unreacted site is converted for good, if that were its only reaction. A product can fall back until its by-product leaves, or until a further step uses it up, which is assumed to take a second. Only the time that a site spends unreacted is counted, so a rate can exceed that step's. The rate includes the wait for a molecule, so it can't exceed the collisions, and methods that all reach that limit may still differ on the barrier. Tunnelling, other conformers and a weakly bound molecule's free gliding are left out, so the spread isn't the whole error. These are single steps on an ideal face, and not rates of growth.", "celsius": [150, 250, 350], "pressures_Pa": {"precursor": 10, "co-reactant": 100}}, "surfaces": {"oxidised Cu": {"is": "Cu₂O(100) with 5.6 bridging OH per nm² (a model of copper's native oxide)", "note": "A real native oxide is disordered, can have Cu(II) at its top, and has the metal beneath it. This slab has none of those, and no Cu that lacks a bond.", "slab's_band_edges_from_the_vacuum_eV": {"r²SCAN+rVV10": {"highest_filled": -4.16, "lowest_empty": -3.0}, "HSE06-D3(BJ)": {"highest_filled": -4.9, "lowest_empty": -2.51}}}, "SiO₂": {"is": "amorphous SiO₂ with 4.1 OH per nm²", "note": "This is one patch of 1.5 nm² of one glass, whose sites differ from each other and from other patches'. It has strained small rings, and hollows about 5 Å deep.", "slab's_band_edges_from_the_vacuum_eV": {"r²SCAN+rVV10": {"highest_filled": -8.15, "lowest_empty": -1.93}, "HSE06-D3(BJ)": {"highest_filled": -9.09, "lowest_empty": -1.75}}}}, "precursor_on_the_clean_surfaces": {"oxidised Cu": {"cell": "1.43 nm², 120 atoms before the gas, 1×1 k-points and 540 eV", "whole_molecule": {"held_by": "2 hydrogen bonds between its O and the face's H", "shortest_distances_Å": {"its O to the face's H": 2.2}, "bader_charge_of_the_bound_molecule_e": -0.02, "binding_energy_eV": {"r²SCAN+rVV10": -0.78, "rev-vdW-DF2": -0.59, "optB88-vdW": -0.8, "HSE06-D3(BJ)": -0.87, "spread": "0.28 eV (36%)"}, "vibrations": "calculated", "desorption": {"log10_prefactor_per_second_at_250_C": 17.7, "log10_rate_constant_per_second": {"r²SCAN+rVV10": [9.6, 11.2, 12.2], "rev-vdW-DF2": [11.9, 13.0, "at once"], "optB88-vdW": [9.4, 11.0, 12.0], "HSE06-D3(BJ)": [8.6, 10.3, 11.5], "spread": [3.3, 2.7, null]}}}, "fastest_reaction_by_r²SCAN+rVV10_at_250_C": {"equation": "Ru(chd)(CO)₃ → Ru(chd)(CO)₂* + CO", "sort": "loss of its CO to the gas", "lengths_at_its_top_Å": {"Ru–C, parting": 3.03, "Ru–O, forming": 2.84}, "barrier_eV": {"r²SCAN+rVV10": 1.04, "rev-vdW-DF2": 1.24, "optB88-vdW": 1.17, "HSE06-D3(BJ)": 1.52, "spread": "0.48 eV (46%)"}, "reaction_energy_with_the_by_product_in_the_gas_eV": {"r²SCAN+rVV10": 0.73, "rev-vdW-DF2": 0.96, "optB88-vdW": 0.69, "HSE06-D3(BJ)": 0.61, "spread": "0.35 eV (48%)"}, "the_same_with_the_product_settled_to_a_lower_form_which_the_rates_do_not_use_eV": {"r²SCAN+rVV10": 0.52, "rev-vdW-DF2": 0.77, "optB88-vdW": 0.49, "HSE06-D3(BJ)": 0.42, "spread": "0.35 eV (67%)"}, "desorption_barrier_of_the_by_product_eV": {"r²SCAN+rVV10": 0.89, "rev-vdW-DF2": 0.62, "optB88-vdW": 0.64, "HSE06-D3(BJ)": 0.43, "spread": "0.46 eV (52%)"}, "vibrations": "calculated", "log10_prefactor_per_second_at_250_C": 12.1}, "log10_rate_of_the_fastest_reaction_per_site_per_second": {"r²SCAN+rVV10": [-6.6, -5.2, -4.4], "rev-vdW-DF2": [-10.2, -8.6, -7.5], "optB88-vdW": [-6.9, -5.9, -5.2], "HSE06-D3(BJ)": [-10.2, -8.6, -7.5], "spread": [3.6, 3.4, 3.1]}, "other_reactions": [{"equation": "O–H* + Ru(chd)(CO)₃ → O–Ru(CO)₃(chd·H)*", "doubts": ["Some of these results are doubtful; see the notes after them."], "r²SCAN+rVV10": {"reaction_energy_eV": -0.32}, "notes_on_the_results": {"doubts": ["At 250 °C its product mostly falls back.", "Another proposed path, which might be lower, came to nothing in DFT.", "A path with a saddle 0.55 eV lower was passed over, for its poorer product or its other stages."]}}, {"equation": "Ru(chd)(CO)₃ → C₉H₇O₃Ru* + H*, by C–H scission", "doubts": ["Some of these results are doubtful; see the notes after them."], "r²SCAN+rVV10": {"reaction_energy_eV": -0.46}, "notes_on_the_results": {"doubts": ["A path with a saddle 0.34 eV lower was passed over, for its poorer product or its other stages.", "Its reaction energy is that of a lower form of the product, to which no way was calculated."]}}]}, "SiO₂": {"cell": "1.45 nm², 101 atoms before the gas, 1×1 k-points and 540 eV", "whole_molecule": {"held_by": "2 hydrogen bonds between its O and the face's H", "shortest_distances_Å": {"its O to the face's H": 1.79}, "bader_charge_of_the_bound_molecule_e": 0.03, "binding_energy_eV": {"r²SCAN+rVV10": -0.96, "rev-vdW-DF2": -0.81, "optB88-vdW": -1.17, "HSE06-D3(BJ)": -1.04, "ωB97M-V": -0.96, "spread": "0.36 eV (37%)"}, "vibrations": "calculated", "desorption": {"log10_prefactor_per_second_at_250_C": 19.0, "log10_rate_constant_per_second": {"r²SCAN+rVV10": [8.9, 10.8, 12.1], "rev-vdW-DF2": [10.7, 12.3, "at once"], "optB88-vdW": [6.4, 8.8, 10.4], "HSE06-D3(BJ)": [7.9, 10.1, 11.5], "ωB97M-V": [8.9, 10.8, 12.1], "spread": [4.3, 3.5, null]}}}, "fastest_reaction_by_r²SCAN+rVV10_at_250_C": {"equation": "Ru(chd)(CO)₃ → Ru(chd)(CO)₂* + CO", "doubts": ["Some of these results are doubtful; see the notes after them."], "sort": "loss of its CO to the gas", "lengths_at_its_top_Å": {"Ru–C, parting": 3.04, "Ru–O, forming": 2.7}, "barrier_eV": {"r²SCAN+rVV10": 1.84, "rev-vdW-DF2": 1.8, "optB88-vdW": 1.75, "HSE06-D3(BJ)": 1.83, "ωB97M-V": 1.55, "spread": "0.29 eV (16%)"}, "reaction_energy_with_the_by_product_in_the_gas_eV": {"r²SCAN+rVV10": 0.91, "rev-vdW-DF2": 0.96, "optB88-vdW": 0.65, "HSE06-D3(BJ)": 0.76, "ωB97M-V": 0.55, "spread": "0.41 eV (45%)"}, "the_same_with_the_product_settled_to_a_lower_form_which_the_rates_do_not_use_eV": {"r²SCAN+rVV10": 0.72, "rev-vdW-DF2": 0.78, "optB88-vdW": 0.41, "HSE06-D3(BJ)": 0.58, "ωB97M-V": 0.39, "spread": "0.39 eV (54%)"}, "desorption_barrier_of_the_by_product_eV": {"r²SCAN+rVV10": 0.13, "rev-vdW-DF2": 0.11, "optB88-vdW": 0.16, "HSE06-D3(BJ)": 0.14, "ωB97M-V": 0.12, "spread": "0.05 eV (38%)"}, "vibrations": "calculated and estimated", "log10_prefactor_per_second_at_250_C": 14.9, "notes_on_the_results": {"doubts": ["Another proposed path, which might be lower, came to nothing in DFT."]}}, "log10_rate_of_the_fastest_reaction_per_site_per_second": {"r²SCAN+rVV10": [-8.2, -9.3, -7.9], "rev-vdW-DF2": [-10.3, -10.4, -8.8], "optB88-vdW": [-5.8, -6.6, -5.6], "HSE06-D3(BJ)": [-9.1, -8.5, -7.2], "ωB97M-V": [-7.9, -6.6, -5.6], "spread": [4.5, 3.8, 3.2]}, "other_reactions": [{"equation": "O–H* + Ru(chd)(CO)₃ → O–Ru(CO)₃(chd·H)*", "doubts": ["Its top is the highest structure on the lowest way through all that DFT's search calculated, and may be no true saddle."], "r²SCAN+rVV10": {"reaction_energy_eV": -0.69}, "notes_on_the_results": {"doubts": ["At 250 °C its product mostly falls back."]}}]}}, "co_reactant_on_the_clean_surface": {"oxidised Cu": {"cell": "1.43 nm², 120 atoms before the gas, 1×1 k-points and 540 eV", "whole_molecule": {"held_by": "no bond or hydrogen bond, going by distances", "shortest_distances_Å": {"its H to the face's Cu": 3.04}, "bader_charge_of_the_bound_molecule_e": -0.01, "binding_energy_eV": {"r²SCAN+rVV10": -0.09, "rev-vdW-DF2": -0.07, "optB88-vdW": -0.09, "HSE06-D3(BJ)": -0.1, "spread": "0.03 eV"}, "vibrations": "calculated", "desorption": {"log10_prefactor_per_second_at_250_C": 12.2, "log10_rate_constant_per_second": {"r²SCAN+rVV10": [12.2, 12.3, 12.2], "rev-vdW-DF2": [12.5, 12.4, 12.4], "optB88-vdW": [12.2, 12.2, 12.2], "HSE06-D3(BJ)": [12.1, 12.1, 12.1], "spread": [0.4, 0.3, 0.3]}}}, "fastest_reaction_by_r²SCAN+rVV10_at_250_C": {"equation": "OH* + H₂ → H* + H₂O", "sort": "condensation of its H–H with the face's O–H group", "lengths_at_its_top_Å": {"H–H, parting": 0.88, "H–O, forming": 1.52, "Cu–H, forming": 1.6}, "barrier_eV": {"r²SCAN+rVV10": 1.02, "rev-vdW-DF2": 1.06, "optB88-vdW": 1.12, "HSE06-D3(BJ)": 1.07, "spread": "0.10 eV (10%)"}, "reaction_energy_with_the_by_product_in_the_gas_eV": {"r²SCAN+rVV10": 0.1, "rev-vdW-DF2": 0.08, "optB88-vdW": 0.18, "HSE06-D3(BJ)": 0.02, "spread": "0.16 eV (160%)"}, "desorption_barrier_of_the_by_product_eV": "The products lie under 0.1 eV higher apart than where the path ended, which may be a strained state.", "vibrations": "calculated", "log10_prefactor_per_second_at_250_C": 10.5}, "log10_rate_of_the_fastest_reaction_per_site_per_second": {"r²SCAN+rVV10": [-7.4, -5.2, -3.7], "rev-vdW-DF2": [-8.1, -5.8, -4.2], "optB88-vdW": [-8.5, -6.1, -4.4], "HSE06-D3(BJ)": [-7.8, -5.5, -4.0], "spread": [1.1, 0.9, 0.7]}, "other_reactions": [{"equation": "H₂ → H* + H*", "doubts": ["Some of these results are doubtful; see the notes after them."], "notes_on_the_results": {"doubts": ["At 250 °C its product mostly falls back.", "A stretch of its way has no located saddle, and a higher one may lie there.", "A path with a saddle 0.29 eV lower was passed over, for its poorer product or its other stages."]}}]}}, "co_reactant_on_what_the_precursor_leaves_at_250_C": {"oxidised Cu": {"the_fragment": "It's the product of Ru(chd)(CO)₃ → Ru(chd)(CO)₂* + CO. The fragment is taken as given. By r²SCAN+rVV10 at 250 °C and 10 Pa it forms at 10^-5.2 s⁻¹ for each site. An atom that is called the face's may be the fragment's.", "cell": "1.43 nm², 139 atoms before the gas, 1×1 k-points and 540 eV", "whole_molecule": {"held_by": "no bond or hydrogen bond, going by distances", "shortest_distances_Å": {"its H to the face's Cu": 3.01}, "bader_charge_of_the_bound_molecule_e": -0.01, "binding_energy_eV": {"r²SCAN+rVV10": -0.11, "rev-vdW-DF2": -0.08, "optB88-vdW": -0.11, "HSE06-D3(BJ)": -0.12, "spread": "0.04 eV (36%)"}, "vibrations": "calculated", "desorption": {"log10_prefactor_per_second_at_250_C": 12.7, "log10_rate_constant_per_second": {"r²SCAN+rVV10": [12.5, 12.6, 12.6], "rev-vdW-DF2": [12.8, 12.8, 12.7], "optB88-vdW": [12.4, 12.5, 12.5], "HSE06-D3(BJ)": [12.3, 12.4, 12.4], "spread": [0.5, 0.4, 0.3]}}}, "fastest_reaction_by_r²SCAN+rVV10_at_250_C": {"equation": "Ru(chd)(CO)₂* + H₂ → Ru(chd)(CO)₂(H₂), which leaves the face", "doubts": ["Its top is the highest structure on the lowest way through all that DFT's search calculated, and may be no true saddle.", "Some of these results are doubtful; see the notes after them."], "sort": "displacement of the whole fragment from the face", "lengths_at_its_top_Å": {"Ru–O, parting": 2.82, "Ru–H, forming": 2.12}, "barrier_eV": {"r²SCAN+rVV10": 0.66, "rev-vdW-DF2": 0.65, "optB88-vdW": 0.69, "HSE06-D3(BJ)": 0.78, "spread": "0.13 eV (20%)"}, "desorption_barrier_of_the_by_product_eV": {"r²SCAN+rVV10": 0.73, "rev-vdW-DF2": 0.56, "optB88-vdW": 0.77, "HSE06-D3(BJ)": 0.84, "spread": "0.28 eV (38%)"}, "vibrations": "calculated", "log10_prefactor_per_second_at_250_C": 11.2, "notes_on_the_results": {"doubts": ["An approximate top stands in for its transition state, so its rate is rough."]}}, "log10_rate_of_the_fastest_reaction_per_site_per_second": {"r²SCAN+rVV10": [-2.7, -1.3, -0.4], "rev-vdW-DF2": [-2.7, -1.4, -0.4], "optB88-vdW": [-2.9, -1.5, -0.5], "HSE06-D3(BJ)": [-3.9, -2.3, -1.2], "spread": [1.2, 1.0, 0.8]}, "other_reactions": [{"equation": "Ru(chd)(CO)₂* + H₂ → RuH(CO)₂(chd·H)*, and then RuC₈H₁₀O₂ leaves to the gas", "doubts": ["Some of these results are doubtful; see the notes after them."], "notes_on_the_results": {"doubts": ["Its by-product was taken away and the rest relaxed. A short scan of any bond that held it met nothing harder than the reaction itself, but no saddle was searched for, so the rate is an upper limit.", "A path with a saddle 0.27 eV lower was passed over, for its poorer product or its other stages."]}}, {"equation": "Ru(chd)(CO)₂* + H₂ → Ru(chd)(CO)(H₂)* + CO, with the co-reactant's H–H bond parted (one of its paths)", "doubts": ["Some of these results are doubtful; see the notes after them."], "notes_on_the_results": {"doubts": ["Another proposed path, which might be lower, came to nothing in DFT."]}}, {"equation": "Ru(chd)(CO)₂* + H₂ → Ru(chd)(CO)(H₂)* + CO, with the co-reactant's H–H bond parted (one of its paths)", "doubts": ["Some of these results are doubtful; see the notes after them."], "notes_on_the_results": {"doubts": ["Its saddle is DFT's version of a proposed path's top, and wasn't joined to the reactants and the product, so a higher one may lie on the way."]}}]}, "SiO₂": {"the_fragment": "It's the product of Ru(chd)(CO)₃ → Ru(chd)(CO)₂* + CO. The fragment is taken as given. By r²SCAN+rVV10 at 250 °C and 10 Pa it forms at 10^-9.3 s⁻¹ for each site. That first reaction has doubts of its own. An atom that is called the face's may be the fragment's.", "cell": "1.45 nm², 120 atoms before the gas, 1×1 k-points and 540 eV", "whole_molecule": {"held_by": "no bond or hydrogen bond, going by distances", "shortest_distances_Å": {"its H to the face's H": 2.26}, "bader_charge_of_the_bound_molecule_e": 0.0, "binding_energy_eV": {"r²SCAN+rVV10": -0.07, "rev-vdW-DF2": -0.02, "optB88-vdW": -0.06, "HSE06-D3(BJ)": -0.05, "spread": "0.05 eV"}, "vibrations": "calculated", "desorption": {"log10_rate_constant_per_second": {"r²SCAN+rVV10": ["at once", "at once", "at once"], "rev-vdW-DF2": ["at once", "at once", "at once"], "optB88-vdW": ["at once", "at once", "at once"], "HSE06-D3(BJ)": ["at once", "at once", "at once"]}}}, "fastest_reaction_by_r²SCAN+rVV10_at_250_C": {"equation": "Ru(chd)(CO)₂* + H₂ → Ru(chd)(CO)₂(H₂), which leaves the face", "doubts": ["Its top is the highest structure on the lowest way through all that DFT's search calculated, and may be no true saddle.", "Some of these results are doubtful; see the notes after them."], "sort": "displacement of the whole fragment from the face", "lengths_at_its_top_Å": {"Ru–O, parting": 2.81, "Ru–H, forming": 4.27}, "barrier_eV": {"r²SCAN+rVV10": 0.12, "rev-vdW-DF2": 0.05, "optB88-vdW": 0.05, "HSE06-D3(BJ)": 0.09, "spread": "0.07 eV (58%)"}, "desorption_barrier_of_the_by_product_eV": {"r²SCAN+rVV10": 1.04, "rev-vdW-DF2": 0.93, "optB88-vdW": 1.27, "HSE06-D3(BJ)": 1.14, "ωB97M-V": 1.02, "spread": "0.34 eV (33%)"}, "vibrations": "calculated and estimated", "log10_prefactor_per_second_at_250_C": 13.3, "notes_on_the_results": {"doubts": ["An approximate top stands in for its transition state, so its rate is rough.", "Its top has no imaginary vibration among the atoms that were moved, so it's very flat, or needs more of the face to move."]}}, "log10_rate_of_the_fastest_reaction_per_site_per_second": {"r²SCAN+rVV10": [3.3, 3.9, 4.2], "rev-vdW-DF2": [3.7, 4.2, 4.5], "optB88-vdW": [-0.7, 1.1, 2.3], "HSE06-D3(BJ)": [3.4, 3.9, 4.3], "spread": [4.4, 3.1, 2.2]}, "other_reactions": [{"equation": "Ru(chd)(CO)₂* + H₂ → RuH(CO)₂(chd·H)*, and then RuC₈H₁₀O₂ leaves to the gas", "doubts": ["Its top is the highest structure on the lowest way through all that DFT's search calculated, and may be no true saddle.", "Some of these results are doubtful; see the notes after them."], "notes_on_the_results": {"doubts": ["A stretch of that way, between two like minima, has no located saddle, and a higher one may lie there.", "Its top has no imaginary vibration among the atoms that were moved, so it's very flat, or needs more of the face to move.", "Its by-product was taken away and the rest relaxed. A short scan of any bond that held it met nothing harder than the reaction itself, but no saddle was searched for, so the rate is an upper limit."]}}, {"equation": "Ru(chd)(CO)₂* + H₂ → Ru(chd)(CO)(H₂)* + CO", "doubts": ["Its top is the highest structure on the lowest way through all that DFT's search calculated, and may be no true saddle."], "notes_on_the_results": {"doubts": ["At its path's end the fragment's metal has lost its last bond to the face, which the equation doesn't show."]}}]}}, "comparison": {"about": "These are calculated steps on ideal slabs, and no forecast of whether or where a film grows, even where the methods agree. A rule that we built on such steps called 22 of 50 published cases of selective deposition rightly (44%), where always saying “no selectivity” gets 25. What follows comes from the same states as the rates above. The precursor's uptake is how often an empty site gains it for at least a second. Where the bound molecule stays that long, every collision is assumed to count, less any that a calculated saddle before that state turns back. Otherwise it's the collisions times the chance of its likeliest reaction that leaves its central atom there. It has a range where a product can fall back or carry that atom off, or where the whole molecule, if it ignored its neighbours, would fill most sites but leaves within a second, as the further step that uses that state up takes a second or no time. Where r²SCAN+rVV10 has a by-product leave within that second, its calculated exit is the further step, and gives no range.", "log10_of_the_precursor's_uptake_on_oxidised Cu_over_that_on_SiO₂": {"r²SCAN+rVV10": ["-6.2 to 1.6", "-4.5 to 4.1", "-3.6 to 3.5"], "rev-vdW-DF2": ["-9.3 to 0.0", "-7.5 to 1.9", "-6.3 to 1.3"], "optB88-vdW": ["-9.6 to -1.1", "-7.7 to 0.7", "-6.5 to 0.4"], "HSE06-D3(BJ)": ["-10.4 to -1.0", "-8.4 to -0.1", "-7.1 to -0.3"], "spread": [4.2, 4.2, 3.8]}, "at_250_C": "By r²SCAN+rVV10, on oxidised Cu the precursor is taken up by reacting (Ru(chd)(CO)₃ → Ru(chd)(CO)₂* + CO), at about 10^-5 s⁻¹. On SiO₂ the precursor is taken up by reacting (Ru(chd)(CO)₃ → Ru(chd)(CO)₂* + CO), at about 10^-9 s⁻¹, or at very roughly 10^-1 s⁻¹ if the product of another path (O–H* + Ru(chd)(CO)₃ → O–Ru(CO)₃(chd·H)*), which can fall back, is used up at once. On SiO₂ that reaction may have an easier way than the one that is given, so the rate may be too low. Its calculated uptake is left undecided between the two by all 4 methods."}, "run_times": {"about": "Measured hours of all the calculations that this pair draws on, most of which other records share. A card is a GPU.", "programs": ["dft", "dft", "PET-MAD-S 1.6.0", "dft-python", "simple-dftd3 1.7"], "r²SCAN+rVV10": {"core_hours": 1264.82}, "rev-vdW-DF2": {"core_hours": 33.36}, "optB88-vdW": {"core_hours": 41.33}, "HSE06-D3(BJ)": {"core_hours": 177.27, "card_hours": 0.12}, "ωB97M-V": {"core_hours": 113.92, "card_hours": 0.11}, "searches, and other runs": {"core_hours": 377.15, "card_hours": 0.42}}}